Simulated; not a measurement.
{"formula": "TaIrAu", "space_group": "Imm2", "property": "relaxed structure and formation energy", "method": {"name": "r²SCAN", "program": "our DFT code", "known_error": "On alloys and other crystals with few anions or none in our tests, it missed measured formation enthalpies by 0.05 eV per atom and volumes by 1.5% on average. Its competing phases and elements may have used any of our builds. Put on one zero, their energies agreed within 0.13 meV per atom in nine of ten, but about one magnetic run in fifty ended in another state."}, "notes": ["A learned potential took the relaxation's first steps, and DFT finished it. No distortion of lower symmetry was looked for, except any that an order of spins or orbitals brings, so the crystal may be unstable against one.", "The values with spin–orbit coupling rest on a further run, with no atom moved. All the others leave it out. In our tests on six compounds, our DFT code and VASP differed by 0.01 eV per atom on average in the coupling's effect on the formation energy.", "The hull is built from a list of measured and predicted phases of these elements, in the same method. Most of those were relaxed by a learned potential and then loosely by DFT, which in a few left the potential's cell as it was.", "In our tests the cohesive energies of 22 transition metals missed by 0.4 eV per atom on average, and a compound carries its elements' errors in proportion.", "The states at the Fermi level are averaged over about 0.1 eV.", "The formation energy is relative to bcc Ta, fcc Ir and fcc Au.", "Our list of phases has no other structure of this formula, so none was compared."], "values": {"formation_energy_eV_per_atom": -0.371, "energy_above_hull_meV_per_atom": 64, "cohesive_energy_eV_per_atom": 6.54, "band_gap_eV": 0.0, "states_at_fermi_level_per_eV_per_atom": 0.44, "unenhanced_sommerfeld_coefficient_mJ_per_K2_per_mol_of_atoms": 1.03, "density_g_per_cm3": 19.47, "volume_Å3_per_atom": 16.21, "magnetic_order": "none", "formation_energy_with_spin_orbit_eV_per_atom": -0.391, "band_gap_with_spin_orbit_eV": 0.0, "states_at_fermi_level_with_spin_orbit_per_eV_per_atom": 0.46, "dimensions_of_bonding": 3, "is_polar": true, "nearest_neighbours_Å": {"Ta–Ir": 2.74, "Ir–Au": 2.8}, "neighbours": {"Ta": "5 Ir (4 at 2.74 and 1 at 3.01 Å), 5 Au (1 at 2.81 and 4 at 2.84 Å) and 2 Ta at 2.95 Å [cuboctahedron]", "Ir": "5 Ta (4 at 2.74 and 1 at 3.01 Å), 5 Au (1 at 2.80 and 4 at 2.85 Å) and 2 Ir at 2.95 Å [cuboctahedron]", "Au": "5 Ir (1 at 2.80 and 4 at 2.85 Å), 5 Ta (1 at 2.81 and 4 at 2.84 Å) and 2 Au at 2.95 Å [cuboctahedron]"}, "lowest_mixture_of_other_formulas": [{"formula": "TaIr", "space_group": "Cmcm", "share_of_atoms": 0.667, "formation_energy_eV_per_atom": -0.652, "structure_is_by_analogy": true}, {"formula": "Au", "share_of_atoms": 0.333}], "energy_above_that_mixture_meV_per_atom": 64}, "structure": {"cell": {"a": 2.951, "b": 3.821, "c": 8.625}, "sites": [["Ta", "2a", 0, 0, 0], ["Ir", "2a", 0, 0, 0.3494], ["Au", "2a", 0, 0, 0.6745]], "relaxed_in": "r²SCAN", "before_relaxation": {"source": "a calculated one from the Alexandria database", "space_group": "Imm2", "cell": {"a": 2.956, "b": 3.864, "c": 8.711}, "sites": [["Ta", "2a", 0, 0, 0], ["Ir", "2a", 0, 0, 0.3502], ["Au", "2a", 0, 0, 0.675]]}}, "notes_on_the_results": {"notes": ["The TaIr in the mixture lies 11 meV per atom below a measured form, which is in space group Pmma (COD 1523600).", "No lower state came from starting with parallel or opposed spins."]}, "run_times": {"relaxation_and_ground_state": ["The learned potential PET-MAD, first guess at the structure, which DFT may not use (3 atoms): 12 s on 4 vCPUs (AMD EPYC).", "Our DFT code, r²SCAN single point, 11 runs: from 6 s (3 atoms, 648 k-points, light settings) to 41 s (6 atoms, 400 k-points, spin-polarised, light settings) on 4 vCPUs, summing to 3.4 min.", "Our DFT code, r²SCAN relaxation (3 atoms, 960 k-points, 5 steps): 16 s on 4 vCPUs (AMD EPYC).", "Our DFT code, r²SCAN relaxation (3 atoms, 4,608 k-points, 6 steps): 17 s on 16 vCPUs (AMD EPYC).", "Our DFT code, r²SCAN single point with band energies (3 atoms, 1,024 k-points, bands at 645 k-points): 17 s on 4 vCPUs (AMD EPYC).", "Our DFT code, r²SCAN single point with density of states (3 atoms, 3,087 k-points): 35 s on 4 vCPUs (Intel Xeon).", "Our DFT code, r²SCAN+SOC single point with density of states (3 atoms, 3,087 k-points): 76 s on 16 vCPUs (Intel Xeon).", "Together these used 44 vCPU-minutes."]}}